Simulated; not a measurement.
{"formula": "TiW7", "space_group": "Im-3m", "property": "barrier to an atom's migration", "of": {"atom": "W", "mechanism": "vacancy", "path": "the easiest"}, "method": {"name": "r²SCAN in a supercell, on paths from nudged elastic bands in the learned potential PET-MAD", "program": "The DFT code, with UPET 0.3.1 and ASE 3.30 for the paths"}, "notes": ["The barrier is the least energy, above the lowest form of one isolated vacancy, at which the hops that were found join into an endless path. The energy to make the vacancy, its binding to other defects, and zero-point motion are left out.", "The supercell has 64 atoms and repeats every 11.0 Å, with the crystal's lattice held. The vacancy is neutral, since the crystal is a metal.", "The potential's own values and the size corrections come from structures that the learned potential PET-MAD relaxed and DFT didn't. The potential was trained on r²SCAN.", "Only hops between W's own sites were tried, though in an alloy a path through another element's may be lower.", "Each energy has its own size correction, for the strain between the defect and its periodic copies, which the potential finds in a cell of 256 atoms.", "An element's sites are numbered in the order in which the structure lists them.", "Fixed settings of the search for hops, unless a run says otherwise: BFGS relaxes the defect's forms to 0.015 eV/Å or for 150 steps, whichever comes first. A band starts with 5 to 9 images between its ends, and has springs of 1 eV/Å² and the improved tangent. FIRE moves it to 0.3 eV/Å or for 25 steps, and then, with its top image climbing and looser limits for the others, to 0.04 eV/Å or for 80 steps. A band that passes a resting place is split there. A top image that hasn't settled is then moved on its own, by BFGS. A hop is given up if its ends relax to other places, if over 0.12 eV/Å is left on its top image, or if an atom jumps over 2.2 Å between images. In a larger cell BFGS relaxes each form and saddle to 0.01 eV/Å or for 110 steps, with a saddle kept from moving along its band. Any band still running 120 minutes into the search is stopped, and so is any relaxation at 180 minutes.", "Fixed settings of DFT's correction of a hop: it takes up to 10 quasi-Newton steps, which start from the potential's force constants and move no atom over 0.2 Å. They end once the next is predicted to change the energy by under 0.02 eV, or 0.06 after the last that is allowed, and that change is added. A saddle whose first forces reach 0.15 eV/Å (rms) is also tested by a step off it, if any step is left.", "The values leave out spin–orbit coupling."], "caution": "Some of these results are doubtful; see the notes after them.", "structure": {"cell": {"a": 6.325}, "sites": [["Ti", "2a", 0, 0, 0], ["W", "6b", 0, 0.5, 0.5], ["W", "8c", 0.25, 0.25, 0.25]], "relaxed_in": "r²SCAN", "starting_structure": "an ordered model of a disordered alloy, made by putting other elements into a structure from the Materials Project or the Crystallography Open Database and relaxing it with the learned potential PET-OMat"}, "values": {"barrier_eV": 2.23, "path_crosses_the_crystal": "in all three directions", "hops_calculated_in_DFT": [{"between": "W2 and W1", "length_Å": 2.74, "direction": "along ⟨111⟩", "saddle_above_the_lowest_form_eV": 2.23}], "neighbours_of_the_moving_atom": {"at_the_limiting_saddle": "1 Ti at 2.65 Å and 5 W at 2.67 to 2.70 Å", "nearest_other_atom_there": "W at 3.23 Å", "nearest_Ti_there_had_they_not_moved": "2.57 Å", "nearest_Ti_when_it_is_on_its_lattice_site": "2 at 3.16 Å"}, "size_correction_in_the_barrier_eV": 0.01, "by_the_learned_potential_alone": {"barrier_eV": 1.95, "energies_along_the_limiting_hop_without_size_correction_eV": [0.0, 0.76, 1.71, 1.91, 1.93, 1.49, 0.97], "limiting_hop_bows_by_Å": 0.0}}, "ground_state": {"method": "r²SCAN", "program": "dft", "energy_above_hull_meV_per_atom": 7, "magnetic_order": "none"}, "notes_on_the_results": {"notes": ["As the potential relaxes it, without DFT, the vacancy is lowest at W2. It is 0.98 eV higher at W1.", "On the potential's vacancy and saddle, r²SCAN found forces of 0.13 eV/Å (rms). Relaxing them in r²SCAN moved atoms by up to 0.20 Å. That took 1 step for the vacancy and 1 step for the saddle.", "In the supercell the potential has 1.93 eV for the saddle that limits its own easiest path, and on the same structures, with no atom moved, a second potential, PET-OMat, has 2.00 eV.", "The search follows a limited number of forms and hops, and can miss a lower path. Of 3 candidate hops, 1 was followed to a saddle.", "The remaining notes are on the crystal's structure and ground state.", "The crystal lies 7 meV per atom above another structure of this formula, one from OQMD in space group P4/mmm."]}, "run_times": {"this_property": ["The learned potential PET-MAD, relaxations and nudged elastic bands for a vacancy's hops (63 atoms, at least 1 path, minima and saddles relaxed again with 255 atoms): 78 s on 16 vCPUs (AMD EPYC).", "The learned potential PET-MAD, finite-difference Hessian to precondition DFT's steps, 2 runs (63 atoms): 53 to 55 s each on 4 vCPUs (Intel Xeon).", "r²SCAN single point, 4 runs (63 atoms, 4×4×4 k-mesh): 30 s to 2.4 min each on 16 vCPUs (AMD EPYC), summing to 5.5 min.", "Together these used 1.9 vCPU-hours."]}}